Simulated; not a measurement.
{"formula": "LaCu3Pd4O12", "space_group": "Im-3", "property": "magnetocrystalline anisotropy and orbital moments", "method": {"name": "r²SCAN with spin–orbit coupling, by second variation with a local stand-in for r²SCAN's exchange–correlation kernel in the spins' response", "program": "dft", "known_error": "On 20 ferromagnetic metals in our tests, given their measured structures and orders, it had the measured easy direction for 15 and the anisotropy constant within a factor of two for 10, but another order can reverse its sign."}, "notes": ["These values belong to the calculated collinear order, which may well not be the real one, and another order would have others.", "The finest k-mesh has 216 points, with 123 empty bands and a smearing of 0.1 eV.", "By its cubic symmetry the crystal has no anisotropy of second order.", "The remaining notes are on the crystal's structure and ground state.", "r²SCAN+U can choose the wrong magnetic order, or give one to a crystal that really has none."], "caution": "The crystal's structure or ground state is in some doubt; see the notes after the results.", "structure": {"cell": {"a": 7.539}, "sites": [["La", "2a", 0, 0, 0], ["Cu", "6b", 0, 0.5, 0.5], ["Pd", "8c", 0.25, 0.25, 0.25], ["O", "24g", 0, 0.1701, 0.3063]], "relaxed_in": "r²SCAN+U (U = 3 eV on Cu)", "starting_structure": "a calculated one from the Alexandria database"}, "values": {"anisotropy_constant_MJ_per_m3": null}, "ground_state": {"method": "r²SCAN+U", "program": "dft", "energy_above_hull_meV_per_atom": 0, "magnetic_order": "ferromagnetic", "kind_of_order_is_decided_in_this_method": false}, "notes_on_the_results": {"notes": ["None of the figures below is given as a value, since it is an oxide or a halide that comes out as a metal, which is often false and then spoils the anisotropy.", "Spin–orbit coupling is added to the collinear state by second variation. In r²SCAN the spin moments within atomic spheres are Cu 0.57, Pd 0.11, O 0.08 μB. This calculation leaves out the U, so its moments and gap differ from the ground state's. The net spin moment gives μ₀M = 0.17 T.", "Orbital moments within atomic spheres, in second variation, with the spins along a, and positive where parallel to the atom's spin: Cu 0.034; Pd 0.007 μB.", "The remaining notes are on the crystal's structure and ground state.", "The magnetic order is undecided, since the lowest states are too close to rank with confidence.", "The crystal comes out as a metal with its U, which suits insulators: a U favours moments, and an order of charges or orbitals that would open a gap can be missed."]}, "run_times": {"this_property": ["r²SCAN single point with force-theorem magnetic anisotropy (20 atoms, 6×6×6 k-mesh, spin-polarised): 30 s on 16 vCPUs (AMD EPYC)."]}}